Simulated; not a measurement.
{"formula": "Y8AsTe3S3", "space_group": "R-3m", "property": "electric field gradients and quadrupole couplings", "method": {"name": "r²SCAN+rVV10", "program": "dft", "known_error": "In our tests on 74 crystals, 83 quadrupole couplings of various elements lay typically 10% from the measured ones, and within 25% four times in five, though small ones can be far off."}, "notes": ["The gradients are for atoms at rest. Vzz is the tensor's principal value of largest size. A coupling is the size of eQVzz/h, for the isotope's tabulated quadrupole moment Q (Stone, IAEA, INDC(NDS)-0833, 2021). A site's number counts its element's sites in the structure's order.", "Spin–orbit coupling is left out, which can move the gradients at and beside Te. In our tests it moved some heavy elements' by next to nothing, and Bi's in Bi₂Se₃ by over half."], "caution": "Some of these results are doubtful; see the notes after them.", "structure": {"cell": {"a": 8.09, "c": 20.624}, "sites": [["Y", "6c", 0, 0, 0.2661], ["Y", "18h", 0.1617, 0.8383, 0.5944], ["As", "3a", 0, 0, 0], ["Te", "9d", 0.5, 0, 0.5], ["S", "9e", 0.5, 0, 0]], "relaxed_in": "r²SCAN+rVV10", "starting_structure": "a calculated one from the Alexandria database"}, "values": {"sites": {"Y1": {"Vzz_1e21_V_per_m2": 0.09, "asymmetry": 0.0}, "Y2": {"Vzz_1e21_V_per_m2": -1.79, "asymmetry": 0.3}, "As": {"Vzz_1e21_V_per_m2": -1.38, "asymmetry": 0.0, "Vzz_axis": "along c", "isotope": "75As", "quadrupole_coupling_size_MHz": 10.4, "highest_NQR_line_MHz": 5.18}, "Te": {"Vzz_1e21_V_per_m2": -6.51, "asymmetry": 0.51}, "S": {"Vzz_1e21_V_per_m2": 0.39, "asymmetry": 0.1, "isotope": "33S", "quadrupole_coupling_size_MHz": 0.65, "highest_NQR_line_MHz": 0.325}}}, "ground_state": {"method": "r²SCAN+rVV10", "program": "dft", "energy_above_hull_meV_per_atom": 58, "magnetic_order": "none"}, "notes_on_the_results": {"notes": ["By Löwdin's projections, As's p orbital along the axis of Vzz holds 1.35 electrons, and the two across it 1.33 each on average. These counts move charge from anions to cations, so they compare only between sites with like neighbours, and to about 0.03 electron. In our tests an imbalance of under 0.2 electron followed the gradient poorly.", "At Y1, Y2, Te and S, a coarser mesh of k-points may change the gradient by up to a quarter, or by 0.04 × 10²¹ V/m² where it is small."]}, "run_times": {"this_property": ["r²SCAN+rVV10 single point with electric field gradients, 2 runs (15 atoms): 13 s (6×6×6 k-mesh) and 20 s (8×8×8 k-mesh) on 16 vCPUs.", "r²SCAN+rVV10 single point (15 atoms, 6×6×6 k-mesh): 21 s on 16 vCPUs (AMD EPYC).", "Together these used 14 vCPU-minutes."]}}